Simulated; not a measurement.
{"formula": "Na2BaAl4Si4O16", "space_group": "Iba2", "property": "electric field gradients and quadrupole couplings", "method": {"name": "r²SCAN", "program": "dft", "known_error": "In our tests on 74 crystals, 83 quadrupole couplings of various elements lay typically 10% from the measured ones, and within 25% four times in five, though small ones can be far off."}, "notes": ["The gradients are for atoms at rest. Vzz is the tensor's principal value of largest size. A coupling is the size of eQVzz/h, for the isotope's tabulated quadrupole moment Q (Stone, IAEA, INDC(NDS)-0833, 2021). A site's number counts its element's sites in the structure's order.", "The remaining notes are on the crystal's structure and ground state.", "The gap in r²SCAN is typically 20 to 30% too narrow, by our tests."], "caution": "Some of these results are doubtful; see the notes after them.", "values": {"sites": {"Na": {"Vzz_1e21_V_per_m2": 1.01, "asymmetry": 0.72, "isotope": "23Na", "quadrupole_coupling_size_MHz": 2.55, "highest_NQR_line_MHz": 1.38}, "Ba": {"Vzz_1e21_V_per_m2": 6.06, "asymmetry": 0.23, "isotope": "137Ba", "quadrupole_coupling_size_MHz": 34.6, "highest_NQR_line_MHz": 17.4}, "Al1": {"Vzz_1e21_V_per_m2": -0.82, "asymmetry": 0.92, "Vzz_axis": "at 42° to its shortest bond (to O)", "isotope": "27Al", "quadrupole_coupling_size_MHz": 2.92, "highest_NQR_line_MHz": 0.782}, "Al2": {"Vzz_1e21_V_per_m2": 0.96, "asymmetry": 0.66, "Vzz_axis": "at 74° to its shortest bond (to O)", "isotope": "27Al", "quadrupole_coupling_size_MHz": 3.4, "highest_NQR_line_MHz": 0.951}, "Si1": {"Vzz_1e21_V_per_m2": -0.86, "asymmetry": 0.92}, "Si2": {"Vzz_1e21_V_per_m2": 0.83, "asymmetry": 0.77}, "O1": {"Vzz_1e21_V_per_m2": 6.77, "asymmetry": 0.12, "isotope": "17O", "quadrupole_coupling_size_MHz": 4.19, "highest_NQR_line_MHz": 1.25}, "O2": {"Vzz_1e21_V_per_m2": 5.98, "asymmetry": 0.45, "isotope": "17O", "quadrupole_coupling_size_MHz": 3.7, "highest_NQR_line_MHz": 1.07}, "O3": {"Vzz_1e21_V_per_m2": 5.95, "asymmetry": 0.48, "isotope": "17O", "quadrupole_coupling_size_MHz": 3.69, "highest_NQR_line_MHz": 1.06}, "O4": {"Vzz_1e21_V_per_m2": 5.77, "asymmetry": 0.15, "isotope": "17O", "quadrupole_coupling_size_MHz": 3.57, "highest_NQR_line_MHz": 1.07}, "O5": {"Vzz_1e21_V_per_m2": 5.97, "asymmetry": 0.13, "isotope": "17O", "quadrupole_coupling_size_MHz": 3.69, "highest_NQR_line_MHz": 1.1}, "O6": {"Vzz_1e21_V_per_m2": 5.64, "asymmetry": 0.39, "isotope": "17O", "quadrupole_coupling_size_MHz": 3.49, "highest_NQR_line_MHz": 1.02}, "O7": {"Vzz_1e21_V_per_m2": 5.6, "asymmetry": 0.37, "isotope": "17O", "quadrupole_coupling_size_MHz": 3.47, "highest_NQR_line_MHz": 1.01}, "O8": {"Vzz_1e21_V_per_m2": 5.64, "asymmetry": 0.45, "isotope": "17O", "quadrupole_coupling_size_MHz": 3.49, "highest_NQR_line_MHz": 1.01}}}, "structure": {"cell": {"a": 8.529, "b": 9.984, "c": 16.782}, "sites": [["Na", "8c", 0.0384, 0.1749, 0], ["Ba", "4a", 0, 0, 0.2502], ["Al", "8c", 0.0707, 0.3132, 0.3415], ["Al", "8c", 0.2223, 0.446, 0.0932], ["Si", "8c", 0.0775, 0.3062, 0.6582], ["Si", "8c", 0.2349, 0.4414, 0.9073], ["O", "8c", 0.0037, 0.2907, 0.7464], ["O", "8c", 0.0511, 0.3535, 0.0929], ["O", "8c", 0.0753, 0.3555, 0.9098], ["O", "8c", 0.122, 0.1513, 0.3737], ["O", "8c", 0.1269, 0.1552, 0.6309], ["O", "8c", 0.2137, 0.0116, 0.4968], ["O", "8c", 0.2229, 0.4119, 0.655], ["O", "8c", 0.2241, 0.4294, 0.3484]], "relaxed_in": "r²SCAN", "starting_structure": "a measured one from the Crystallography Open Database"}, "ground_state": {"method": "r²SCAN", "program": "dft", "energy_above_hull_meV_per_atom": 0, "magnetic_order": "none"}, "notes_on_the_results": {"notes": ["By Löwdin's projections, Al1's p orbital along the axis of Vzz holds 0.40 electrons, and the two across it 0.38 each on average; Al2's p orbital along the axis of Vzz holds 0.38 electrons, and the two across it 0.40 each on average. These counts move charge from anions to cations, so they compare only between sites with like neighbours, and to about 0.03 electron. In our tests an imbalance of under 0.2 electron followed the gradient poorly.", "Where the asymmetry is near 1, Vzz's sign and axis say little."]}, "run_times": {"this_property": ["r²SCAN single point with electric field gradients (54 atoms, 72 k-points): 24 s on 16 vCPUs (AMD EPYC).", "r²SCAN single point (54 atoms, 72 k-points): 40 s on 16 vCPUs (AMD EPYC).", "Together these used 17 vCPU-minutes."]}}